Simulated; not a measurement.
{"formula": "Na5CoO4", "space_group": "Pbca", "property": "electric field gradients and quadrupole couplings", "method": {"name": "r²SCAN+U (U = 2.3 eV on Co)", "program": "dft", "known_error": "In our tests on 74 crystals, none a known magnet or with a U, 83 quadrupole couplings lay typically 10% from the measured ones, but small ones can be far off, and in four salts with nearly degenerate d orbitals Fe's Mössbauer splittings were mostly 1.6 to 3 times too large."}, "notes": ["The gradients are for atoms at rest. Vzz is the tensor's principal value of largest size. A coupling is the size of eQVzz/h, for the isotope's tabulated quadrupole moment Q (Stone, IAEA, INDC(NDS)-0833, 2021). A site's number counts its element's sites in the structure's order.", "The gradients are those of the magnetic state, whose order, uneven filling of the orbitals or slight distortion can give a site a gradient or an asymmetry that the structure's symmetry forbids. Where it makes a site's atoms differ, the largest is given. An NQR line leaves out the hyperfine field of that order, which would split it.", "The remaining notes are on the crystal's structure and ground state.", "In our tests on oxides, the gap in r²SCAN with a U missed measured ones by 0.5 eV on average, and was about as often too wide as too narrow.", "r²SCAN+U can choose the wrong magnetic order, or give one to a crystal that really has none."], "caution": "Some of these results are doubtful; see the notes after them.", "structure": {"cell": {"a": 5.924, "b": 17.776, "c": 10.278}, "sites": [["Na", "8c", 0.0799, 0.1402, 0.1998], ["Na", "8c", 0.0765, 0.065, 0.9374], ["Na", "8c", 0.0833, 0.5017, 0.1603], ["Na", "8c", 0.1046, 0.6714, 0.8267], ["Na", "8c", 0.1034, 0.7478, 0.5785], ["Co", "8c", 0.1738, 0.1229, 0.4597], ["O", "8c", 0.1404, 0.6206, 0.0432], ["O", "8c", 0.1892, 0.5469, 0.3651], ["O", "8c", 0.2347, 0.7115, 0.3707], ["O", "8c", 0.2431, 0.6244, 0.6373]], "relaxed_in": "r²SCAN+U (U = 2.3 eV on Co)", "starting_structure": "a measured one from the Crystallography Open Database"}, "values": {"sites": {"Na1": {"Vzz_1e21_V_per_m2": 1.27, "asymmetry": 0.58, "Vzz_axis": "at 59° to its shortest bond (to O)", "isotope": "23Na", "quadrupole_coupling_size_MHz": 3.19, "highest_NQR_line_MHz": 1.68}, "Na2": {"Vzz_1e21_V_per_m2": 2.52, "asymmetry": 0.4, "Vzz_axis": "at 84° to its shortest bond (to O)", "isotope": "23Na", "quadrupole_coupling_size_MHz": 6.33, "highest_NQR_line_MHz": 3.25}, "Na3": {"Vzz_1e21_V_per_m2": 1.17, "asymmetry": 0.77, "Vzz_axis": "at 81° to its shortest bond (to O)", "isotope": "23Na", "quadrupole_coupling_size_MHz": 2.94, "highest_NQR_line_MHz": 1.61}, "Na4": {"Vzz_1e21_V_per_m2": 2.12, "asymmetry": 0.11, "Vzz_axis": "at 76° to its shortest bond (to O)", "isotope": "23Na", "quadrupole_coupling_size_MHz": 5.32, "highest_NQR_line_MHz": 2.67}, "Na5": {"Vzz_1e21_V_per_m2": 1.89, "asymmetry": 0.97, "Vzz_axis": "at 64° to its shortest bond (to O)", "isotope": "23Na", "quadrupole_coupling_size_MHz": 4.76, "highest_NQR_line_MHz": 2.72}, "Co": {"Vzz_1e21_V_per_m2": 17.4, "asymmetry": 0.27, "isotope": "59Co", "quadrupole_coupling_size_MHz": 177, "highest_NQR_line_MHz": 37.6}, "O1": {"Vzz_1e21_V_per_m2": 3.36, "asymmetry": 0.63, "isotope": "17O", "quadrupole_coupling_size_MHz": 2.08, "highest_NQR_line_MHz": 0.585}, "O2": {"Vzz_1e21_V_per_m2": 3.22, "asymmetry": 0.12, "isotope": "17O", "quadrupole_coupling_size_MHz": 1.99, "highest_NQR_line_MHz": 0.595}, "O3": {"Vzz_1e21_V_per_m2": 3.99, "asymmetry": 0.38, "isotope": "17O", "quadrupole_coupling_size_MHz": 2.47, "highest_NQR_line_MHz": 0.722}, "O4": {"Vzz_1e21_V_per_m2": 3.51, "asymmetry": 0.31, "isotope": "17O", "quadrupole_coupling_size_MHz": 2.17, "highest_NQR_line_MHz": 0.641}}}, "ground_state": {"method": "r²SCAN+U", "program": "dft", "energy_above_hull_meV_per_atom": 1, "magnetic_order": "antiferromagnetic"}, "notes_on_the_results": {"notes": ["Where the asymmetry is near 1, Vzz's sign and axis say little.", "The remaining notes are on the crystal's structure and ground state.", "The electrons with a U may settle in several states, and this is the lowest that a search found in this cell."]}, "run_times": {"this_property": ["r²SCAN+U single point with electric field gradients (80 atoms, 40 k-points, spin-polarised): 9.8 min on 16 vCPUs (Intel Xeon)."]}}